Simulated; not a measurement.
{"formula": "BaCa2Ag2Sn2", "space_group": "R-3m", "property": "electric field gradients and quadrupole couplings", "method": {"name": "r²SCAN", "program": "dft", "known_error": "In our tests on 74 crystals, 83 quadrupole couplings of various elements lay typically 10% from the measured ones, and within 25% four times in five, though small ones can be far off."}, "notes": ["The gradients are for atoms at rest. Vzz is the tensor's principal value of largest size. A coupling is the size of eQVzz/h, for the isotope's tabulated quadrupole moment Q (Stone, IAEA, INDC(NDS)-0833, 2021).", "Spin–orbit coupling is left out, which can move the gradients at and beside Sn. In our tests it moved some heavy elements' by next to nothing, and Bi's in Bi₂Se₃ by over half."], "caution": "Some of these results are doubtful; see the notes after them.", "structure": {"cell": {"a": 4.972, "c": 29.442}, "sites": [["Ba", "3a", 0, 0, 0], ["Ca", "6c", 0, 0, 0.1299], ["Ag", "6c", 0, 0, 0.4156], ["Sn", "6c", 0, 0, 0.2486]], "relaxed_in": "r²SCAN", "starting_structure": "a calculated one from the Alexandria database"}, "values": {"sites": {"Ba": {"Vzz_1e21_V_per_m2": -1.1, "asymmetry": 0.0, "Vzz_axis": "along c (towards a neighbouring Ca)", "isotope": "137Ba", "quadrupole_coupling_size_MHz": 6.27, "highest_NQR_line_MHz": 3.14}, "Ca": {"Vzz_1e21_V_per_m2": 0.88, "asymmetry": 0.0, "isotope": "43Ca", "quadrupole_coupling_size_MHz": 0.865, "highest_NQR_line_MHz": 0.185}, "Ag": {"Vzz_1e21_V_per_m2": 15.5, "asymmetry": 0.0}, "Sn": {"Vzz_1e21_V_per_m2": -1.78, "asymmetry": 0.0}}}, "ground_state": {"method": "r²SCAN", "program": "dft", "energy_above_hull_meV_per_atom": 8, "magnetic_order": "none"}, "notes_on_the_results": {"notes": ["At Ca, Ag and Sn, a coarser mesh of k-points may change the gradient by up to a quarter, or by 0.04 × 10²¹ V/m² where it is small.", "The remaining notes are on the crystal's structure and ground state.", "The ground state's bands, in r²SCAN, touch or overlap only slightly, and that functional can close a real gap."]}, "run_times": {"this_property": ["r²SCAN single point with electric field gradients, 2 runs (7 atoms): 10 s (1,323 k-points) and 16 s (2,646 k-points) on 16 vCPUs (AMD EPYC)."]}}